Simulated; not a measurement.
{"formula": "Y3ONS2", "space_group": "C2/m", "property": "point defect", "of": {"defect": "S vacancy", "site": ["S", "4i", 0.2152, 0, 0.1519]}, "method": {"name": "DD-RSH-CAM supercell at one k-point, with the atoms held where r²SCAN left them after a search in PBEsol, and corrected for its size", "program": "VASP 6.6.1, with our DFT code for the band gap and the permittivities, and pydefect 0.10.1 for the correction", "known_error": "Seven anion vacancies' levels were 0.2 eV from measured ones on average."}, "notes": ["In our tests on nine oxides of Zn, Cd or main-group metals, DD-RSH-CAM's gap was always wider than the measured one, by 0.7 eV on average. So this gap may be too wide, and levels may lie nearer one edge or both than is given.", "The remaining notes are on the crystal's structure and ground state.", "The gap in r²SCAN is typically 20 to 30% too narrow, by our tests."], "caution": "Some of these results are doubtful; see the notes after them.", "structure": {"cell": {"a": 15.134, "b": 3.825, "c": 9.522, "beta": 99.54}, "sites": [["Y", "4i", 0.0524, 0, 0.2625], ["Y", "4i", 0.1967, 0, 0.672], ["Y", "4i", 0.3895, 0, 0.0555], ["O", "4i", 0.4599, 0, 0.8613], ["N", "4i", 0.0951, 0, 0.8055], ["S", "4i", 0.2152, 0, 0.1519], ["S", "4i", 0.3648, 0, 0.5302]], "relaxed_in": "r²SCAN", "starting_structure": "a calculated one, made by putting other elements into a structure from the Materials Project or the Crystallography Open Database and relaxing it with the learned potential PET-OMat"}, "values": {"host_band_gap_eV": 3.81, "stable_charges": [2, 1, 0], "further_charges_may_be_stable": true, "transition_levels": [{"charges": "+2/+1", "above_valence_band_eV": 1.93, "below_conduction_band_eV": 1.87}, {"charges": "+1/0", "above_valence_band_eV": 2.9, "below_conduction_band_eV": 0.9}]}, "ground_state": {"method": "r²SCAN", "program": "our DFT code", "energy_above_hull_meV_per_atom": 7, "magnetic_order": "none"}, "notes_on_the_results": {"notes": ["Charges from +2 to 0 were calculated, in a supercell of 56 atoms whose images lie 9.5 Å apart. There, at one mean-value k-point, away from Γ, VASP relaxed seven defect structures with PBEsol, and then, with r²SCAN, the best at each charge that the defect held. A relaxation stops, often at its first step in the second functional, once it is predicted to gain under 4 meV more in the first or 8 meV in the second, and that gain is counted. One that runs out of steps may have up to 50 meV left. The size correction (after Kumagai and Oba) uses a static permittivity of 12.4 to 14.9 by axis. Of two sites it is on the one that is lowest at a charge of +2, by 0.18 eV in PBEsol. Its other charges were started only there, and on another site its levels may differ.", "VASP then ran DD-RSH-CAM on three of the defect's structures and on the perfect cell, with the atoms held. Those are the states that were stable in r²SCAN or might become so, and the hybrid hasn't tested any other charge. The valence-band top is the perfect cell's highest level, moved by r²SCAN's step from its k-point to the true top, and the gap of 3.8 eV is DD-RSH-CAM's by our DFT code. DD-RSH-CAM's share of exact exchange falls from 100% at short range to 18% at long range, which is the inverse of the crystal's electronic permittivity, and is half way between at 0.4 Å.", "As the Fermi level rises through the gap, the defect's charge goes from +2 to +1, then 0. (+2/+1) lies 1.93 eV above the valence-band top and 1.87 eV below the conduction-band bottom. (+1/0) lies 2.90 eV above the valence-band top and 0.90 eV below the conduction-band bottom. No negative state was found to be stable in the gap.", "Counting from the valence-band top, the study from r²SCAN's energies, in HSE06's gap of 3.2 eV, has (+2/+1) at 1.52 eV; (+1/0) at 2.50 eV. That puts (+2/+1) 1.72 eV and (+1/0) 0.74 eV below HSE06's conduction-band bottom.", "At a charge of +2, its 6 nearest Y (at first 2.74 to 3.01 Å away) move about 0.15 Å outwards, and its 2 nearest O (at first 3.25 Å away) move about 0.1 Å inwards. At a charge of +1, with one unpaired electron and 52% of the atoms' spin on two Y, its 6 nearest Y (at first 2.74 to 3.01 Å away) move about 0.05 Å outwards, and its 2 nearest O (at first 3.25 Å away) move about 0.05 Å inwards. At a charge of 0, its 6 nearest Y (at first 2.74 to 3.01 Å away) move by under 0.05 Å on average, and its 2 nearest O (at first 3.25 Å away) move about 0.05 Å inwards.", "No run was made at a negative charge, since the search stops where PBEsol shows no level of the defect's own for more electrons, so such a state isn't ruled out.", "The study in r²SCAN has these doubts, which the hybrid hasn't tested. With the Fermi level at the valence-band top, O on S's site and a distant vacancy of O together cost 0.7 eV less, so there this vacancy may turn into such a pair."]}, "run_times": {"this_property": ["Our DFT code, r²SCAN DFPT permittivity and Born charges with their ground state (14 atoms, 60 k-points, further k-points of its own for the field's response): 26 s on 16 vCPUs (Intel Xeon).", "Our DFT code, RPA@r²SCAN dielectric matrix at one q-point with its ground state (14 atoms, 3 k-points, 1,134 empty bands, 150 eV screening cutoff): 13 s on 16 vCPUs (AMD EPYC).", "Our DFT code, DD-RSH-CAM single point (14 atoms, 36 k-points): 79 s on 16 vCPUs (AMD EPYC).", "Our DFT code, DD-RSH-CAM's screened stand-in single point with band energies (14 atoms, 36 k-points, bands at 3 k-points): 68 s on 16 vCPUs (AMD EPYC).", "Our DFT code, r²SCAN single point (14 atoms, 36 k-points): 8 s on 4 vCPUs (AMD EPYC).", "Our DFT code, HSE06 single point with band energies (14 atoms, 36 k-points, bands at 3 k-points): 80 s on 16 vCPUs (AMD EPYC).", "Our DFT code, r²SCAN single point with band energies (14 atoms, 81 k-points, bands at 4 k-points): 13 s on 4 vCPUs (AMD EPYC).", "Our DFT code, r²SCAN DFPT Γ-point phonons, permittivity and Born charges with their ground state (14 atoms, 60 k-points, further k-points of its own for the field's response): 60 s on 16 vCPUs (AMD EPYC).", "pydefect, finite-size charge corrections, 9 runs: 2 to 4 s each on 4 vCPUs, summing to 26 s.", "Its runs, timed or not, include those on the perfect crystal, and the semilocal search for the defect's structures."]}}